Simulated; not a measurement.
{"formula": "K4GeSe4", "space_group": "P-43n", "property": "point defect", "of": {"defect": "F on Se's site", "site": ["Se", "24i", 0.0984, 0.3472, 0.614]}, "method": {"name": "r²SCAN+rVV10 supercell at one k-point, searched from several starting structures in PBEsol, corrected for its size, and set against HSE06's band edges", "program": "VASP 6.6.1, with our DFT code for the band edges and the permittivity, and pydefect 0.10.1 for the correction"}, "notes": ["The remaining notes are on the crystal's structure and ground state.", "The gap in r²SCAN+rVV10 is typically 20 to 30% too narrow, by our tests."], "caution": "Some of these results are doubtful; see the notes after them.", "structure": {"cell": {"a": 13.19}, "sites": [["K", "8e", 0.1498, 0.1498, 0.1498], ["K", "24i", 0.089, 0.3507, 0.8677], ["Ge", "2a", 0, 0, 0], ["Ge", "6c", 0.25, 0.5, 0], ["Se", "8e", 0.3969, 0.3969, 0.3969], ["Se", "24i", 0.0984, 0.3472, 0.614]], "relaxed_in": "r²SCAN+rVV10", "starting_structure": "a calculated one from the Materials Project"}, "values": {"host_band_gap_eV": 3.23, "stable_charges": [1, -1], "further_charges_may_be_stable": true, "transition_levels": [{"charges": "+1/-1", "above_valence_band_eV": 1.88, "below_conduction_band_eV": 1.36}], "formation_energy_with_fermi_level_at_valence_band_top_eV": {"+1": -0.32, "0": 1.64, "-1": 3.44}, "formation_energy_with_fermi_level_in_mid_gap_eV": 1.3, "growth_for_these_energies": {"favours_the_defect": "most", "chemical_potentials_from_elements_at_0_K_eV": {"F": -3.81, "Se": -0.41}, "in_equilibrium_with": ["solid K₃GeSe₃ from the Materials Project", "solid KF from the Materials Project"]}, "capture_of_a_carrier": {"charge_before": -1, "captures": "hole", "zero_phonon_line_eV": 1.8, "relaxation_energy_eV": 0.75, "mean_phonon_energy_meV": 22, "huang_rhys_factor": 34.0, "classical_barrier_to_nonradiative_capture_eV": 0.37, "emission_peak_if_radiative_eV": 1.05, "emission_width_at_300_K_eV": 0.48}}, "ground_state": {"method": "r²SCAN+rVV10", "program": "our DFT code", "energy_above_hull_meV_per_atom": 0, "magnetic_order": "none"}, "notes_on_the_results": {"notes": ["Charges from +1 to −1 were calculated, in a supercell of 72 atoms whose images lie 13.2 Å apart. There, at one mean-value k-point, away from Γ, VASP relaxed twelve defect structures with PBEsol, and then, with r²SCAN+rVV10, the best at each charge that the defect held. A relaxation stops, often at its first step in the second functional, once it is predicted to gain under 4 meV more in the first or 8 meV in the second, and that gain is counted. One that runs out of steps may have up to 50 meV left. The size correction (after Kumagai and Oba) uses a static permittivity of 6.6. Of two sites it is on the one that is lowest at a charge of +1, by 0.03 eV in PBEsol. Its other charges were started only there, and on another site its levels may differ.", "Aligned by the mean electrostatic potential, HSE06's valence-band top lies 0.35 eV below r²SCAN+rVV10's, and its conduction-band bottom 0.26 eV above r²SCAN+rVV10's, whose gap is 2.62 eV with the supercell's settings. Unless it is said below, a deep level stays put while those edges move, so its depth changes by that edge's shift.", "The level (+1/−1) takes more than one electron at once, but there the charge 0 lies 0.08 eV higher, so near that a negative U isn't shown.", "At a charge of +1, it has 1 Ge at 1.88 Å and 2 K at 3.07 to 3.31 Å, where Se had 1 Ge at 2.36 Å and 4 K at 3.27 to 3.38 Å (of which 2 K are now 4.03 to 4.09 Å away), and lies 0.8 Å off the site. At a charge of −1, it has 4 K at 2.50 to 2.78 Å, where Se had 1 Ge at 2.36 Å and 4 K at 3.27 to 3.38 Å (of which 1 K is now 4.47 Å away and 1 Ge is now 3.31 Å away), and lies 1.3 Å off the site, and one K atom has moved 0.8 Å towards the defect's site.", "At a charge of −1 the defect can capture a hole from the valence-band top, which frees 1.80 eV. The atoms then move, by 3.9 amu^½ Å in mass-weighted distance, and give 0.75 eV to phonons, so the emission peaks at 1.05 eV. Of that relaxation, 0.16 eV is the correction for the cell's size, mostly for the ions' polarisation beyond it. The motion and its forces are only those within the cell. By the forces that set off that motion, the phonons' mean energy is 22 meV, and so the Huang–Rhys factor is 34. That makes the band 0.30 eV wide at half its height in the cold, and 0.48 eV at 300 K. The two states' parabolas cross 0.37 eV up, which is the classical barrier to capture without light. Any error in HSE06's gap passes into these energies. This capture is at the level (0/−1), 1.80 eV above the valence-band top and 1.44 eV below the conduction-band bottom. That isn't among the levels above, since the state at a charge of 0 misses being stable by 0.08 eV where it comes nearest. In that state, with one unpaired electron and 89% of the atoms' spin on one Ge and three Se, it has 4 K at 2.54 to 2.81 Å, where Se had 1 Ge at 2.36 Å and 4 K at 3.27 to 3.38 Å (of which 1 K is now 4.31 Å away and 1 Ge is now 3.32 Å away), and lies 1.0 Å off the site. Stiff modes rule the phonons' mean energy, so the Huang–Rhys factor is a lower bound. The hole is taken from its band's edge, though by this method it first traps itself in this crystal, by 0.50 eV, which would lower the zero-phonon line by as much. In our tests in GaN, this method's emission peaks were 0.15 to 0.9 eV too low.", "F₂ is taken as no richer than at 1000 K and 1 bar, and all else is at 0 K. With the Fermi level less than 0.32 eV above the valence-band top its energy is below zero, so it would form until it had pushed the Fermi level back.", "Only the nearest neighbours are listed, so longer bonds may be left out. HSE06 often makes so wide a gap too narrow, by a few tenths of an eV or, in the widest, by over 2 eV, so levels may lie further from one edge or both than is given, and one just inside the true gap may be missed. The edges' error also passes into the formation energies of charged states, and of those with a shallow or localised carrier."], "on_the_method": {"known_error": "Twenty donors' levels were 0.15 eV from measured ones on average, but the seven deeper than 0.1 eV were 0.4 off and the worst 1.4; formation energies were 0.5 eV off for Schottky and Frenkel pairs, nearly all in halides, and a like calculation of neutral oxygen vacancies was 0.8 eV off."}}, "run_times": {"this_property": ["Our DFT code, r²SCAN single point (72 atoms, 4 k-points): 59 s on 4 vCPUs (Intel Xeon).", "Our DFT code, r²SCAN single point (72 atoms, 3×3×3 k-mesh): 55 s on 16 vCPUs (Intel Xeon).", "Our DFT code, r²SCAN single point with band energies, 4 runs (72 atoms): from 40 s (4 k-points, bands at 7 k-points) to 63 s (4 k-points, bands at 6 k-points) on 16 vCPUs (Intel Xeon), summing to 3.5 min.", "Our DFT code, HSE06 single point with band energies (72 atoms, 4 k-points, bands at 1 k-point): 46 min on 32 vCPUs (Intel Xeon).", "Our DFT code, r²SCAN DFPT Γ-point phonons, permittivity and Born charges with their ground state (72 atoms, 2×2×2 k-mesh, 4×4×4 k-mesh for the field's response in a reduced basis): 2.3 h on 32 vCPUs (Intel Xeon).", "pydefect, finite-size charge corrections, 12 runs: 3 to 6 s each on 4 vCPUs, summing to 48 s.", "Its runs, timed or not, include those on the perfect crystal, and any on an element, but not those behind its hull of competing phases."]}}